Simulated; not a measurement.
{"formula": "Nb8Fe", "space_group": "Fmmm", "property": "magnetic moments under pressure", "method": {"name": "r²SCAN, from cells of slightly less and more volume with the shape and atoms relaxed, at 0 K", "program": "dft", "known_error": "In our tests of r²SCAN on three strongly magnetic metals, the net moment's fall with pressure was within 12% of the measured one in two of them, but three times too small in YFe₂, and in 29 crystals whose d ln m/d ln V was 1 or more, another meta-GGA found no magnetic order in half, and typically differed by a factor of two in the rest."}, "notes": ["The remaining notes are on the crystal's structure and ground state.", "r²SCAN puts the magnetic metals Cr, Fe and Co too low in energy beside many of their compounds, so one that has been made can seem unstable, most of all where that element is among its competing phases.", "r²SCAN can give a metal moments that are too large, or that the real one lacks, and can choose the wrong order."], "caution": "Some of these results are doubtful; see the notes after them.", "structure": {"cell": {"a": 4.644, "b": 9.806, "c": 13.659}, "sites": [["Nb", "8h", 0, 0.3375, 0], ["Nb", "8i", 0, 0, 0.3361], ["Nb", "16m", 0, 0.1641, 0.1636], ["Fe", "4a", 0, 0, 0]], "relaxed_in": "r²SCAN", "starting_structure": "a calculated one from the Alexandria database"}, "values": {"log_moment_slope_with_log_volume": 3.36, "hydrostatic_bulk_modulus_GPa": 163}, "ground_state": {"method": "r²SCAN", "program": "dft", "energy_above_hull_meV_per_atom": 55, "magnetic_order": "antiferromagnetic"}, "notes_on_the_results": {"notes": ["With 2% less and more volume (steps of 0.02 in ln V), and the shape and atoms relaxed, in the same magnetic order, the pressure changes by +3.38 and −3.14 GPa, which is a bulk modulus of 163 GPa. Each 1% of volume changes a by 0.57%, b by 0.32% and c by 0.10%.", "The integral of the spin density's size, which is 0.42 μB per atom, changes by −7.02% when squeezed and by +6.40% when stretched, so d ln m/d ln V is 3.36.", "Its elastic constants didn't settle whether the structure is mechanically stable, and these results are for it with its symmetry kept."]}, "run_times": {"this_property": ["r²SCAN relaxation in a fixed cell, 8 runs (18 atoms, 288 k-points, spin-polarised): from 32 s (2 steps) to 1.8 min (4 steps) on 16 vCPUs, summing to 7.4 min."]}}